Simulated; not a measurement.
{"formula": "C6H7N3", "space_group": "P2_1/c", "property": "Bader charges", "method": {"name": "r²SCAN+rVV10, with Bader's analysis of the density", "program": "our DFT code", "known_error": "In our tests on over 100 crystals, our DFT code's and VASP's mean charges of an element differed by 0.01 e in the median, and by about 0.3 e at most, in perchlorates, where our DFT code's match a calculation with all the electrons."}, "notes": ["Sites are numbered by element in the order of the structure's list, and are given only where an element's atoms differ by 0.05 e or more.", "A Bader charge is not an oxidation state: in a salt it's usually smaller, and in an alloy it also counts how the atoms share the space.", "Our own script averages the atoms' charges, and gives any maximum of the density on a bond between two like atoms of a non-metal or metalloid to those atoms.", "The remaining notes are on the crystal's structure and ground state.", "In a crystal of molecules, the gap in r²SCAN+rVV10 was typically 35 to 45% narrower than by G₀W₀ in our tests."], "values": {"mean_charges_e": {"C": 0.56, "H": 0.08, "N": -1.31}, "charges_of_unlike_sites_e": {"C1": 0.93, "C2": 0.29, "C3": 0.32, "C4": 0.22, "C5": 0.63, "C6": 0.93, "H1": 0.08, "H2": 0.05, "H3": 0.11, "H4": 0.09, "H5": 0.05, "H6": 0.06, "H7": 0.16}, "mean_basin_volumes_Å3": {"C": 9.3, "H": 6.1, "N": 18.4}}, "structure": {"cell": {"a": 3.814, "b": 15.291, "c": 10.613, "beta": 95.24}, "sites": [["C", "4e", 0.048, 0.1999, 0.3662], ["C", "4e", 0.1431, 0.1063, 0.8696], ["C", "4e", 0.1087, 0.5353, 0.829], ["C", "4e", 0.1471, 0.7268, 0.2463], ["C", "4e", 0.1765, 0.6897, 0.7999], ["C", "4e", 0.324, 0.6585, 0.3151], ["H", "4e", 0.0356, 0.6133, 0.5562], ["H", "4e", 0.1424, 0.009, 0.6465], ["H", "4e", 0.263, 0.0418, 0.8778], ["H", "4e", 0.2341, 0.0135, 0.2729], ["H", "4e", 0.3478, 0.1559, 0.8834], ["H", "4e", 0.2735, 0.55, 0.9156], ["H", "4e", 0.3304, 0.6857, 0.8908], ["N", "4e", 0.0485, 0.6151, 0.7551], ["N", "4e", 0.206, 0.1709, 0.4554], ["N", "4e", 0.4715, 0.6017, 0.3698]], "relaxed_in": "r²SCAN+rVV10", "starting_structure": "a measured one from the Crystallography Open Database"}, "ground_state": {"method": "r²SCAN+rVV10", "program": "our DFT code", "energy_above_hull_meV_per_atom": 278, "magnetic_order": "none"}, "notes_on_the_results": {"notes": ["The remaining notes are on the crystal's structure and ground state.", "Its volume ends 9% smaller than in the measured structure from which it began. The calculation leaves out thermal and zero-point expansion."]}, "run_times": {"this_property": ["Our DFT code, r²SCAN+rVV10 single point with Bader charges (64 atoms, 72 k-points): 42 s on 16 vCPUs (AMD EPYC)."]}}